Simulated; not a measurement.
{"formula": "AlRhO3", "space_group": "P6_3/mmc", "property": "Bader charges", "method": {"name": "r²SCAN, with Bader's analysis of the density", "program": "our DFT code", "known_error": "In our tests on over 100 crystals, our DFT code's and VASP's mean charges of an element differed by 0.01 e in the median, and by about 0.3 e at most, in perchlorates, where our DFT code's match a calculation with all the electrons."}, "notes": ["Sites are numbered by element in the order of the structure's list, and are given only where an element's atoms differ by 0.05 e or more.", "A Bader charge is not an oxidation state: in a salt it's usually smaller, and in an alloy it also counts how the atoms share the space.", "Our own script averages the atoms' charges, and gives any maximum of the density on a bond between two like atoms of a non-metal or metalloid to those atoms.", "The remaining notes are on the crystal's structure and ground state.", "In our tests on compounds of Rh, Ir, Pd, Pt or Au with oxygen or a halogen, the gap in r²SCAN was typically 30 to 50% narrower than HSE06's, which may itself be too wide."], "values": {"mean_charges_e": {"Al": 2.58, "Rh": 1.38, "O": -1.32}, "charges_of_unlike_sites_e": {"O1": -1.7, "O2": -1.13}, "mean_basin_volumes_Å3": {"Al": 3.4, "Rh": 11.6, "O": 11.5}}, "structure": {"cell": {"a": 3.116, "c": 11.757}, "sites": [["Al", "2c", "1/3", "2/3", 0.25], ["Rh", "2a", 0, 0, 0], ["O", "2b", 0, 0, 0.25], ["O", "4f", "1/3", "2/3", 0.0861]], "relaxed_in": "r²SCAN", "starting_structure": "a calculated one from the Materials Project"}, "ground_state": {"method": "r²SCAN", "program": "our DFT code", "energy_above_hull_meV_per_atom": 39, "magnetic_order": "none"}, "notes_on_the_results": {"notes": ["The remaining notes are on the crystal's structure and ground state.", "The crystal lies 39 meV per atom above another structure of this formula, one from our own calculations in space group P6_3/mmc too but with its atoms arranged differently."]}, "run_times": {"this_property": ["Our DFT code, r²SCAN single point with Bader charges (10 atoms, 576 k-points): 9 s on 4 vCPUs (AMD EPYC)."]}}